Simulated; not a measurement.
{"formula": "PbNiAtO6", "space_group": "P312", "property": "altermagnetism and spin splitting", "method": {"name": "r²SCAN+U (U = 2.4 eV on Ni)", "program": "dft", "known_error": "Its classing of a given order agreed with a second analysis for all 137 antiferromagnets in our tests, so it is as sure as the calculated order and structure."}, "notes": ["In the calculated order, spins are opposed in all of the Ni–Ni pairs at 4.70 Å and in none at 5.30 Å. The real crystal's pattern can be another.", "The values leave out spin–orbit coupling.", "The remaining notes are on the crystal's structure and ground state.", "Nearly all the compounds of At from which the hull is built are copies of like elements' compounds, so a missing competing phase is likelier than usual.", "Spin–orbit coupling, left out unless a result names it, is strong in At. In our r²SCAN tests it raised four astatides' formation energies by 0.2 eV per At atom, lowered KAtF₄'s by as much, and narrowed the astatides' gaps by up to 0.9 eV.", "r²SCAN+U can choose the wrong magnetic order, or give one to a crystal that really has none."], "caution": "The crystal's structure or ground state is in some doubt; see the notes after the results.", "values": {"is_altermagnet": false, "largest_spin_moment_within_a_sphere_μB": 1.69}, "structure": {"cell": {"a": 5.303, "c": 4.705}, "sites": [["Pb", "1a", 0, 0, 0], ["Ni", "1d", "1/3", "2/3", 0.5], ["At", "1f", "2/3", "1/3", 0.5], ["O", "6l", 0.3456, -0.0047, 0.7386]], "relaxed_in": "r²SCAN+U (U = 2.4 eV on Ni)", "starting_structure": "a guess, made by putting other elements into another crystal's structure, with its cell estimated from like compounds, by learned potentials and a fit to DFT's volumes"}, "ground_state": {"method": "r²SCAN+U", "program": "dft", "energy_above_hull_meV_per_atom": 93, "magnetic_order": "antiferromagnetic"}, "notes_on_the_results": {"notes": ["It isn't an altermagnet, since a translation takes one spin's atoms to the other's, which makes the two spins' bands the same at every k-point. None of the orders that were searched is one.", "The remaining notes are on the crystal's structure and ground state.", "The crystal comes out as a metal with its U, which suits insulators: a U favours moments, and an order of charges or orbitals that would open a gap can be missed."]}}